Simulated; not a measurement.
{"formula": "YCo9Si2", "space_group": "I4_1/amd", "property": "vacancy", "of": {"defect": "Y vacancy", "charge": 0}, "method": {"name": "r²SCAN supercell, relaxed in a fixed cell", "program": "dft", "known_error": "In 25 pure metals the vacancy's energy was 0.3 eV from the measured one on average and up to 1.1 eV off; no alloy or metallic compound was checked, and of magnetic compounds only two oxides, whose O vacancies were 0.3 and 0.9 eV too high."}, "notes": ["It is in a ferromagnetic supercell of 72 atoms that repeats every 9.5 Å.", "In the compound the chemical potential of Y is at most its element's, and wherever it is lower, the vacancy costs less by as much.", "The remaining notes are on the crystal's structure and ground state.", "r²SCAN puts the magnetic metals Cr, Fe and Co too low in energy beside many of their compounds, so one that has been made can seem unstable, most of all where that element is among its competing phases.", "r²SCAN can give a metal moments that are too large, or that the real one lacks, and can choose the wrong order."], "values": {"formation_energy_with_its_atom_put_in_its_element_eV": 5.03, "the_same_with_no_atom_moved_eV": 5.14, "element_as": "hcp Y (space group P6_3/mmc, ferromagnetic in r²SCAN, unlike the real metal; the moments lower that metal by about 40 meV per Y atom)", "change_of_net_moment_muB": 1.5}, "structure": {"origin_choice": 2, "cell": {"a": 9.53, "c": 6.457}, "sites": [["Y", "4a", 0, 0.75, 0.125], ["Co", "4b", 0, 0.25, 0.375], ["Co", "32i", 0.1217, 0.0419, 0.1905], ["Si", "8d", 0, 0, 0.5]], "relaxed_in": "r²SCAN", "starting_structure": "a calculated one from the Materials Project"}, "ground_state": {"method": "r²SCAN", "program": "dft", "energy_above_hull_meV_per_atom": 96, "magnetic_order": "ferromagnetic"}, "notes_on_the_results": {"notes": ["Relaxing moves the nearest atoms: 18 Co by 0.04 Å inwards on average; 4 Si by 0.02 Å outwards.", "A learned potential (PET-OMat) gave DFT its first guess, and found no other low minimum by pushing the atoms around this vacancy."]}, "run_times": {"this_property": ["The learned potential PET-OMat, relaxations of a supercell with a vacancy (71 atoms, 1 defect position): 46 s on 16 vCPUs (Intel Xeon).", "r²SCAN relaxation in a fixed cell, 2 runs (16 k-points, spin-polarised): 37 s (72 atoms, 4 steps) and 1.8 min (71 atoms, 5 steps) on 16 vCPUs.", "r²SCAN single point, 3 runs (spin-polarised): from 60 s (71 atoms, 16 k-points) to 9.1 min (71 atoms, 200 k-points) on 16 vCPUs, summing to 14 min.", "r²SCAN single point (24 atoms, 48 k-points, spin-polarised): 58 s on 4 vCPUs (Intel Xeon).", "Together these used 4.6 vCPU-hours.", "Its runs, timed or not, include those on the perfect crystal, but not any shared ones behind its element's energy."]}}